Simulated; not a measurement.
{"formula": "YBiO4", "space_group": "P2/c", "property": "point defect", "of": {"defect": "interstitial Y"}, "method": {"name": "HSE06 supercell at one k-point, with the atoms held where r²SCAN left them after a search in PBEsol, and corrected for its size", "program": "VASP 6.6.1, with our DFT code for the band gap and the permittivities, and pydefect 0.10.1 for the correction"}, "notes": ["Charges from +3 to +1 were calculated, in a supercell of 72 atoms whose images lie 9.6 Å apart. There, at one mean-value k-point, away from Γ, VASP relaxed seven defect structures with PBEsol, and then, with r²SCAN, the best at each charge that the defect held. A relaxation stops, often at its first step in the second functional, once it is predicted to gain under 4 meV more in the first or 8 meV in the second, and that gain is counted. One that runs out of steps may have up to 50 meV left. The size correction (after Kumagai and Oba) uses a static permittivity of 18 to 32 by axis.", "Only its likeliest places were calculated, so a lower one may have been missed. Only the nearest neighbours are listed, so longer bonds may be left out.", "The remaining notes are on the crystal's structure and ground state.", "The gap in r²SCAN is typically 20 to 30% too narrow, by our tests."], "caution": "Some of these results are doubtful; see the notes after them.", "structure": {"cell": {"a": 5.251, "b": 5.509, "c": 5.469, "beta": 94.39}, "sites": [["Y", "2e", 0, 0.2341, 0.25], ["Bi", "2f", 0.5, 0.7147, 0.25], ["O", "4g", 0.2442, 0.0593, 0.5709], ["O", "4g", 0.2529, 0.4508, 0.9779]], "relaxed_in": "r²SCAN", "starting_structure": "a calculated one, made by putting other elements into a structure from the Materials Project or the Crystallography Open Database and relaxing it with the learned potential PET-OMat"}, "values": {"host_band_gap_eV": 2.16, "stable_charges": null, "transition_levels": [{"charges": "+3/+1", "above_valence_band_eV": null, "below_conduction_band_eV": null}, {"charges": "+1/0", "above_valence_band_eV": null, "below_conduction_band_eV": null}]}, "ground_state": {"method": "r²SCAN", "program": "our DFT code", "energy_above_hull_meV_per_atom": 0, "magnetic_order": "none"}, "notes_on_the_results": {"notes": ["VASP then ran HSE06 on two of the defect's structures and on the perfect cell, with the atoms held. Those are the states that were stable in r²SCAN or might become so, and the hybrid hasn't tested any other charge. The valence-band top is the perfect cell's highest level, moved by r²SCAN's step from its k-point to the true top, and the gap of 2.2 eV is HSE06's by our DFT code. These values leave out spin–orbit coupling, which widens the ground state's gap by 0.03 eV.", "The study in r²SCAN has these doubts. A separate search, for the crystal's doping limits, found this defect lower, with a formation energy at the valence-band top of −1.52 eV at a charge of +4. So which charges are stable isn't settled, nor is any level or energy that this undercuts. No charge more negative than +1 was calculated. The defect may rearrange again to take more carriers, so which of those are stable isn't known. The hybrid ran only on its structures, so a level beside a charge of +4 and 0 isn't settled here either.", "As the Fermi level rises through the gap, the defect's charge seems to go from +3 to +1, then 0. (+3/+1) isn't settled: at a charge of +2, the search for a trapped electron found only one that has at most a quarter of its orbital on any one atom, and whose depth this method can't give. Whatever that state's energy, the charges +3 and +1 cross 1.95 eV above the valence-band top and 0.21 eV below the conduction-band bottom. The charge of +1 may not be stable at all, since the state at a charge of +2 may lie lower. (+1/0) is shallow: no supercell had that charge, and a hydrogen-like model with a calculated band mass of 0.4 free-electron masses binds it by roughly 0.011 eV. No negative state was found to be stable in the gap.", "Counting from the valence-band top, the study from r²SCAN's energies, in the same gap, has (+3/+1) unsettled at 1.96 eV; (+1/0) shallow, about 0.011 eV from the conduction-band bottom by a hydrogen-like model. Not all of that study's levels are settled.", "At a charge of +3, it has 8 O at 2.26 to 2.38 Å. At a charge of +1, it has 8 O at 2.24 to 2.39 Å.", "No run was made at a charge of 0, so a deeper state there isn't ruled out. No run was made at a negative charge, since the search stops where PBEsol shows no level of the defect's own for more electrons, so such a state isn't ruled out."], "on_the_method": {"known_error": "This sort of defect wasn't checked systematically, but donors' levels deeper than 0.1 eV were 0.3 eV from measured ones on average, and anion vacancies' 0.5 eV."}}, "run_times": {"this_property": ["Our DFT code, r²SCAN single point (12 atoms, 60 k-points): 5 s on 4 vCPUs (Intel Xeon 6975P-C).", "Our DFT code, HSE06 single point with band energies (12 atoms, 90 k-points, bands at 1 k-point): 70 s on 16 vCPUs (AMD EPYC).", "Our DFT code, r²SCAN single point with band energies (12 atoms, 126 k-points, bands at 4 k-points): 10 s on 4 vCPUs (AMD EPYC).", "Our DFT code, r²SCAN DFPT Γ-point phonons, permittivity and Born charges with their ground state (12 atoms, 150 k-points, further k-points of its own for the field's response): 2.1 min on 16 vCPUs (AMD EPYC).", "pydefect, finite-size charge corrections, 18 runs: 2 to 5 s each on 4 vCPUs, summing to 55 s.", "Its runs, timed or not, include those on the perfect crystal, and the semilocal search for the defect's structures."]}}